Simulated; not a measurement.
{"material": "amorphous Ge₅₀Ga₂₀S₃₀", "nominal_atomic_percent": {"Ga": 20.0, "Ge": 50.0, "S": 30.0}, "how_its_cells_were_made": "A learned potential (a NEP) cooled 6 melts of about 100 atoms (starting temperature 1200 K) at 0.7 K/ps, under 0.3 GPa, and another, PET-MAD, annealed them. VASP, in r²SCAN+rVV10 without spin, then relaxed each glass's atoms and volume at 0 K. The melts were cooled under a load, which was chosen to bring six trial glasses near their measured densities. So fast a quench leaves more disorder than a real glass has, and the composition may really crystallise or unmix.", "cell": "Number 3 of 6. One cell's values scatter about the glass's.", "atoms_in_the_cell": {"Ga": 20, "Ge": 50, "S": 30}, "structure": {"method": "A learned potential's quench, last relaxed in r²SCAN+rVV10 by our DFT code.", "cubic_cell_side_angstrom": 13.078, "positions_angstrom": {"Ga": [[6.36, 0.99, 12.65], [9.22, 10.98, 12.8], [7.07, 6.58, 1.11], [2.51, 7.17, 10.55], [12.46, 11.19, 6.83], [9.92, 1.25, 11.17], [10.54, 0.72, 8.05], [9.68, 4.19, 8.9], [4.1, 3.96, 11.8], [10.38, 2.17, 3.3], [2.98, 8.34, 1.18], [7.91, 4.17, 11.99], [6.01, 5.69, 9.07], [4.39, 10.01, 7.68], [7.54, 11.98, 9.84], [8.8, 7.34, 10.78], [9.9, 6.67, 6.7], [2.34, 3.43, 8.0], [11.41, 8.61, 4.56], [1.52, 6.29, 3.6]], "Ge": [[5.85, 2.86, 7.18], [9.44, 10.56, 2.16], [6.3, 6.36, 6.76], [3.92, 0.0, 10.18], [3.75, 3.56, 6.05], [2.53, 3.94, 0.66], [11.78, 5.01, 1.99], [2.95, 11.36, 6.22], [8.19, 5.6, 5.33], [0.84, 13.07, 12.53], [3.2, 12.4, 12.5], [6.18, 8.76, 6.59], [12.45, 0.73, 3.23], [12.13, 11.37, 2.53], [5.46, 11.99, 8.64], [8.95, 1.78, 5.19], [12.6, 3.3, 6.12], [10.34, 2.84, 6.96], [0.09, 3.67, 0.45], [4.65, 0.32, 1.15], [8.16, 7.08, 3.3], [0.09, 10.75, 13.04], [13.04, 3.79, 10.95], [4.26, 12.88, 4.88], [2.97, 1.88, 4.42], [5.36, 9.02, 11.77], [0.69, 1.45, 1.35], [5.82, 0.41, 6.72], [12.68, 5.01, 4.34], [7.52, 11.14, 3.66], [2.79, 9.49, 4.68], [5.39, 5.53, 2.97], [3.01, 1.94, 1.98], [5.24, 11.77, 2.86], [4.49, 9.38, 2.87], [7.93, 12.53, 5.74], [2.12, 1.12, 8.92], [6.6, 8.87, 4.15], [12.6, 9.26, 10.94], [7.15, 3.35, 5.12], [10.23, 8.22, 2.54], [0.74, 1.3, 5.26], [1.15, 10.57, 9.42], [4.45, 5.76, 5.29], [11.77, 7.3, 0.8], [1.19, 12.8, 7.11], [0.34, 1.32, 10.56], [8.12, 10.24, 7.08], [10.05, 9.4, 11.06], [9.93, 0.04, 1.97]], "S": [[7.48, 4.03, 9.76], [9.25, 10.59, 9.19], [3.69, 5.12, 9.72], [10.68, 3.44, 10.9], [12.09, 6.76, 5.79], [9.81, 8.95, 6.27], [2.39, 10.27, 12.94], [0.3, 7.08, 11.0], [12.76, 9.37, 8.07], [8.33, 2.09, 12.82], [3.2, 5.59, 2.14], [2.6, 7.25, 5.46], [12.89, 10.36, 4.55], [9.82, 3.93, 2.06], [0.85, 7.99, 2.1], [5.96, 4.72, 12.96], [8.52, 0.93, 9.35], [0.26, 4.33, 8.01], [3.85, 7.21, 12.42], [6.63, 7.7, 10.1], [5.09, 1.93, 10.89], [6.11, 3.35, 3.1], [3.0, 9.02, 9.31], [10.16, 6.42, 9.01], [9.03, 6.04, 12.67], [6.73, 8.74, 0.54], [7.15, 11.85, 12.1], [11.7, 13.06, 9.89], [10.72, 12.87, 12.89], [10.62, 12.34, 6.31]]}}, "density": {"method": "The volume that VASP's r²SCAN+rVV10 gave after the learned potential's quench.", "known_error": "It was about 4% under the measured density in 32 chalcogenide glasses and films.", "g_per_cm3": 4.45}, "thermal_conductivity": {"method": "Calculated by the harmonic theory of Allen and Feldman, in r²SCAN+rVV10 without spin, by our plane-wave PAW DFT code. That relaxed the cell's atoms again at its volume, to 0.003 eV/Å, and found its force constants by perturbation theory, at 420 eV and Γ. They were interpolated to 4×4×4 wavevectors. The long-ranged forces of the Born charges are left out in this cell, and the levels there are smeared by 0.05 eV. A mode's diffusivity sums its couplings to the others by the heat flux, and we gave that sum's delta function a Gaussian's standard deviation of 0.61 meV, which is four spacings of the lower half of the modes. The modes have Bose–Einstein statistics, and the structure is frozen at every temperature. Anharmonicity, the long free paths of sound waves, any electrons' heat and a film's interfaces are left out.", "known_error": "It usually reads low, and it failed its check on changes. For about 35 chalcogenide glasses and films at room temperature, it gave a median of about 0.75 of the measured value, and 0.6 to 1.15 for eight in ten. Most bulk selenides read about 0.7, as did Ge₂Sb₂Te₅, the best-measured film, while one laboratory's films and two Te-rich glasses mostly read high. It followed the changes among bulk Ge–Ga–Se glasses, but among like tellurides it did worse than assuming none. Other temperatures are unchecked, and many such glasses soften or crystallise below 600 K.", "at_300_k_w_per_m_k": 0.31, "along_x_y_and_z_at_300_k_w_per_m_k": [0.314, 0.3, 0.317], "by_temperature_w_per_m_k": {"100 K": 0.254, "150 K": 0.285, "200 K": 0.299, "250 K": 0.306, "300 K": 0.31, "400 K": 0.315, "500 K": 0.317, "600 K": 0.318}, "notes_on_the_results": {"cautions": ["Its response to a field was very uneven, or off by over 10% by the program's estimate, so it was run again without the field."]}}, "run_times": ["r²SCAN+rVV10 relaxation, perturbation theory with a field and Allen–Feldman sums in our DFT code (100 atoms): 889 s on 16 vCPUs (AMD EPYC).", "r²SCAN+rVV10 relaxation, perturbation theory and Allen–Feldman sums in our DFT code (100 atoms): 877 s on 16 vCPUs (AMD EPYC)."]}